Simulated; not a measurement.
{"film": "amorphous Ga–Zn oxide (Ga:Zn = 1:1)", "defect": "one added H", "series": "Added H atoms in amorphous Ga–Zn oxide (Ga:Zn = 1:1), from site to site", "method": "Plane-wave PAW DFT in our DFT code, at the one k-point (¼, ¼, ¼) and at the film's own fixed lattice. r²SCAN found the structures, with the middle of a smooth cutoff at 330 eV in the searches and then at 540 eV. HSE06, DD-PBE0 and HISS are single points at those structures, at 510 eV. DD-PBE0 has 1/ε∞ = 0.306 of exact exchange, by the film's calculated ε∞, and HISS is a double range-separated hybrid. An even number of electrons was relaxed without spin, and then tested for a lower magnetic state in r²SCAN, but in the hybrids only at saddles with a narrow gap. \"HSE06, relaxed\" is no single point, but has each structure converged again in HSE06. At each charge DFT relaxed starting structures about the site, and for a full shell that stayed there a learned potential proposed more. The lowest form at the site was taken, which needn't be the lowest in the cell. Where hops were searched, it then settled, step by step, into any lower minimum that it reaches with its electrons kept, either over less than 0.2 eV or, if that minimum is no hop away, by a way no higher than its lowest hop. Values are for the settled form unless they say otherwise. H was searched throughout one sphere, of radius 3.5 Å about an O, so its forms lie at different places. At +1 it's a hydroxyl. At −1 it was searched as H⁻ on metal, and separately as a hydroxyl beside two electrons that metals trap within 4.2 Å of the H, and a level takes the lower of those in each method unless it says otherwise. That second search mostly began by drawing two metals together as the O between them made way. It had no learned potential, hops or settling, so how fast its form arises is unknown, and charge 0 wasn't started from it. A formation energy has the Fermi level at the conduction edge, counts O from ½O₂ and H from ½H₂ at rest, and has Kumagai and Oba's correction for a charge's images. A level (q/q′) is the Fermi level at which those charges tie. Levels are counted from the same method's conduction edge in the perfect cell, with its atoms at rest, so a negative one is in the gap and a positive one in the band. That edge is at Γ, from a 2×2×2 mesh. Electrons that spread over more than a quarter of the atoms are the band's, and give no value. Atoms' shares and charges, lengths and harmonic wavenumbers are r²SCAN's. A free energy adds the ideal gas and three modes for each atom that comes or goes, and no other change in the film's vibrations or edges. To see whether the glass itself had relaxed, each full shell's form was undone, with any missing O put back in the best of up to 25 holes. A form one hop away wasn't, and may include such a gain. It's the end of one of the lowest few hops, and others may end lower. In, Ga and Zn count as bonded to O within 2.65, 2.35 and 2.5 Å, and to H within 2.45, 2.2 and 2.25. A bond to O is broken or made if it passes that by 0.15 Å on both sides. Coordinates are in Å from the O, the vacant site, the H or the middle of two H.", "film's_making": "The film is modelled by 8 cubic, periodic and stoichiometric cells of 162 atoms, with no surface and no hydrogen of their own. A learned potential cooled each from a melt, at 10 K/ps from 1,900 to 700 K, at no pressure. r²SCAN relaxed the cells to zero pressure, though a cube keeps a shear stress of about 1 GPa, and aged them: it put a vacancy (neutral, and +2) or a proton at each O, or a hydride beside each metal atom, relaxed, undid that and relaxed again, and kept any form that was over 0.04 eV lower with no O–O or metal–metal bond. A wider search can still find lower ones. A sputtered or ALD film isn't made so, and its structure may differ.", "known_errors": "At 34 sites r²SCAN's search was repeated with twice the effort and another seed. Of their 60 forms, 49 kept their energy within 0.05 eV. Seven came out lower, by up to 0.4 eV (about 30% of r²SCAN's gap), and four higher, by up to 0.75. Forms in five compositions were relaxed again in cells eight times as large, in r²SCAN at the lower cutoff and with no new search. Some bare vacancies then gave their electrons to the band, and fell by 0.4 to 1.5 eV (30% of r²SCAN's gap or more), so the small cell can hold forms that a film wouldn't. They were all three neutral ones whose filled level lay within 0.3 eV of the conduction edge, three of 13 from there to 0.7, and seven of nine at +1 within 0.6, but none of 13 deeper forms. With electrons kept at the defect, 39 levels moved by 0.05 eV (root mean square; 4% of that gap), and 81 formation energies by 0.06, but 20 others, in which more than five atoms move over 0.5 Å, by 0.18 (15%). At the same structures, 16 r²SCAN levels differed in VASP by 0.04 eV, and 40 formation energies by 0.07 (root mean squares; 3 and 5% of the gap). From each method's conduction edge, 29 levels lay on average 0.57 eV higher in r²SCAN than in the RPA with G₀W₀'s edge, and 0.40 higher in HSE06 (19 and 14% of G₀W₀'s gap). DD-PBE0's and HISS's differed from the RPA's by 2 and 5% of it (root mean squares), though their gaps are 17% wider. Those tests were made before the hydroxyl was searched at −1. With about twice the starts its energy stayed within 0.05 eV at 17 of 24 sites, fell at six, by up to 0.3 eV (about 25% of r²SCAN's gap), and rose at one, by 0.4. A site then also starts from the whole cell's other minima, which lowered about one in eight, by a median of 0.3 eV and up to 1.2. Others may be missed by as much. In cells eight times as large, 20 forms with two electrons trapped beside one H were relaxed again too. Five of the nine whose filled level lay over r²SCAN's conduction edge or within 0.3 eV of it gave them to the band, but none of 11 deeper ones. With their electrons kept, their levels moved by 0.05 eV (root mean square; 3% of r²SCAN's gap). With the hydroxyl, 13 r²SCAN levels differed in VASP by 0.02 eV (2% of the gap), and 11 lay on average 0.57 eV over the RPA's, HSE06's 0.36 over, DD-PBE0's 0.04 under and HISS's 0.06 over (19, 12, 1 and 2% of G₀W₀'s gap). The correction for images puts its whole charge at the H, which by a model of two point charges lowers its level by about 0.02 eV.", "lab_check": "We found no measured thermodynamic level or formation energy of this defect in an amorphous film, so those and their trends with composition are unchecked. r²SCAN and HSE06 make H a shallow donor in crystalline ZnO, In₂O₃ and β-Ga₂O₃, as H or muonium is observed to be, while DD-PBE0 and HISS put its (+1/−1) level 0.3 eV under β-Ga₂O₃'s conduction edge. In dense amorphous InGaZnO₄ each method makes the lowest H⁺ stabler than the lowest H⁻ up to the conduction edge, in all eight cells, and in HSE06 no neutral atom was stable at any of 58 sites, as measured carriers and muons imply. A hydroxyl beside two trapped electrons, which was searched after that check, is stabler than the cell's lowest H⁺ at the edge in one of them in DD-PBE0 and HISS, and in none in r²SCAN or HSE06. With no bar set, H⁻'s filled level there (at the 50 or so sites where it stood out from the valence band) was on average 27% shallower in HSE06 than a measured state that grows with H but may be OH's, and 3 to 6% deeper in HISS and DD-PBE0. Five of hydrogen's harmonic wavenumbers in crystalline ZnO and In₂O₃ were 5.3% from measured ones in r²SCAN (root mean square, with the stretches' anharmonicity taken out), which just misses our bar of 5%. HSE06's gap of amorphous InGaZnO₄ is 21% under measured ones, and DD-PBE0's and HISS's are 8 to 9% over.", "cell": {"atoms": "Ga36 Zn36 O90", "side_Å": 12.53, "film's_density_g/cm³": 5.17}, "site": "cell 2, site 98, an O that was chosen at random, apart from its cell's others", "cell's_gap_eV": {"r²SCAN": 1.89, "HSE06": 3.14, "DD-PBE0": 4.41, "HISS": 4.07, "HSE06, relaxed": 3.17}, "calculated_static_permittivity_in_the_correction": 10.8, "charges": [{"charge": "+1", "starting_structures": "54, of which 16 went to another place or bonding", "hydrogen_is": "a hydroxyl", "hydrogen": [{"nearest_O_Å": 0.977, "next_O_Å": 2.0, "between_those_O_Å": 2.92, "nearest_O's_metals": "Zn at 2.05 Å (4 O), Zn at 2.05 Å (4 O), Ga at 2.19 Å (5 O)", "Bader_charge_e": 0.59}], "from_the_chosen_site_Å": 0.99, "film's_change": {"furthest_move": "Ga by 1.51 Å", "move_over_0.5_Å": "1 Ga, 3 O and 2 Zn", "bonds_broken": "3 Ga–O and 2 Zn–O", "bonds_made": "3 Ga–O and 2 Zn–O"}, "atoms_within_3.5_Å_xyz": "H 0.00 0.00 0.00; O -0.81 0.36 -0.41; O 1.12 -0.76 1.48; Zn 0.03 1.92 -1.45; O 1.84 -0.80 -1.40; Zn -0.57 -1.83 1.52; Zn -1.88 1.08 1.18; Ga -1.77 -1.39 -1.28; O 1.69 2.03 -0.44; Ga 2.63 0.47 -0.38; O -0.86 -2.64 -0.19; O -0.46 1.97 2.13; Zn 0.61 0.57 2.82; O -2.05 -0.69 2.11; O -1.25 -0.62 -2.87; Zn 0.72 -0.77 -3.01", "H's_wavenumbers_cm⁻¹": [3515, 1054, 788], "formation_energy_eV": {"r²SCAN": -0.4, "HSE06": -0.11, "DD-PBE0": 0.42, "HISS": 0.27, "HSE06, relaxed": -0.08}, "of_which_the_images'_correction_in_r²SCAN_eV": 0.14}, {"charge": "0", "searched_without": "any start from the hydroxyl beside trapped electrons, which with one electron may be a form too, and the lowest", "starting_structures": "2, of which 2 gave electrons to the conduction band", "no_form": "r²SCAN found none here, and the hybrids weren't tried."}, {"charge": "−1", "searched_as": "H⁻ on metal", "starting_structures": "45, of which 12 went to another place or bonding and 8 gave electrons to the conduction band", "hydrogen_is": "H on metal", "hydrogen": [{"nearest_O_Å": 2.397, "its_metals": "Ga at 1.57 Å (3 O), Ga at 2.18 Å (4 O)", "Bader_charge_e": -0.45}], "from_the_chosen_site_Å": 5.37, "film's_change": {"furthest_move": "O by 1.80 Å", "move_over_0.5_Å": "3 O", "bonds_broken": "1 Ga–O", "bonds_made": "1 Ga–O and 1 Zn–O"}, "atoms_within_3.5_Å_xyz": "H 0.00 0.00 0.00; Ga -0.49 -1.48 -0.23; Ga -0.37 2.07 -0.58; O 0.48 2.11 1.04; O -1.89 1.33 -1.37; O -0.01 -1.99 -1.90; O 0.14 -2.50 1.19; O -2.35 -1.68 -0.13; Ga 1.75 1.26 2.03; O 0.47 2.15 -2.18; Zn -3.09 0.12 -0.51; O 2.68 -1.82 -0.38; Zn 2.04 -2.01 1.64; Ga 0.80 -0.90 -3.14; Zn -0.92 -1.73 2.77; O -1.81 -0.08 2.91", "H's_wavenumbers_cm⁻¹": [1892, 693, 569], "formation_energy_eV": {"r²SCAN": 1.24, "HSE06": 1.05, "DD-PBE0": 0.5, "HISS": 0.66, "HSE06, relaxed": 1.03}, "of_which_the_images'_correction_in_r²SCAN_eV": 0.13, "a_lower_form_one_hop_away": {"hop": "H moves among the metals", "barrier_in_r²SCAN_eV": 0.39, "formation_energy_eV": {"r²SCAN": 0.79, "HSE06": 0.57, "DD-PBE0": 0.01, "HISS": 0.16, "HSE06, relaxed": 0.55}}, "to_add_for_a_free_energy_eV": {"for its H, against 0.05 bar of H₂": {"100 °C": 0.31}}}, {"charge": "−1", "searched_as": "a hydroxyl beside two trapped electrons", "starting_structures": "81, of which 24 gave electrons to the conduction band and 28 went to another place or bonding", "hydrogen_is": "a hydroxyl", "hydrogen": [{"nearest_O_Å": 0.97, "next_O_Å": 2.39, "between_those_O_Å": 3.26, "nearest_O's_metals": "Ga at 1.91 Å (5 O), Zn at 1.97 Å (3 O)", "Bader_charge_e": 0.59}], "trapped_electrons": {"of_the_highest_filled_level": "Zn with 3 O has 14% (and gains 0.42 e), Zn with 3 O has 13% (and gains 0.38 e), Zn with 2 O has 13% (and gains 0.42 e)", "closest_of_those_metals": "Zn–Zn at 2.44 Å, against 4.72 in the perfect film"}, "from_the_chosen_site_Å": 2.51, "film's_change": {"furthest_move": "Zn by 2.30 Å", "move_over_0.5_Å": "5 Zn and 1 O", "bonds_broken": "7 Zn–O", "bonds_made": "3 Zn–O"}, "atoms_within_3.5_Å_xyz": "H 0.00 0.00 0.00; O 0.21 -0.94 -0.14; Ga 0.15 -1.73 1.59; O -1.54 1.64 0.80; Zn -0.28 -1.32 -2.01; O 1.10 0.02 2.17; O 0.53 1.99 -1.64; Zn 1.73 1.70 1.12; O -1.99 -0.11 -1.93; O -1.51 -1.13 2.36; O 2.93 0.97 -0.42; Zn -2.87 1.15 -0.57; Zn -0.75 1.08 -2.87; Ga -2.41 0.56 2.09; Zn 3.19 -1.13 -0.69", "H's_wavenumbers_cm⁻¹": [3672, 1052, 557], "trapped_electrons'_Kohn–Sham_level_eV": {"r²SCAN": -1.29, "HSE06": -2.08, "DD-PBE0": -3.2, "HISS": -2.7, "HSE06, relaxed": -1.99}, "formation_energy_eV": {"r²SCAN": 0.17, "HSE06": -0.09, "DD-PBE0": -0.62, "HISS": -0.49, "HSE06, relaxed": -0.11}, "of_which_the_images'_correction_in_r²SCAN_eV": 0.1, "relaxed_at_+1,_in_r²SCAN_at_the_lower_cutoff": {"over_the_form_given_at_+1_eV": 1.23, "film's_furthest_atom_from_its_first_place_Å": 2.18}}], "level_(+1/−1)_from_the_conduction_edge_eV": {"r²SCAN": 0.29, "HSE06": 0.01, "DD-PBE0": -0.52, "HISS": -0.38, "HSE06, relaxed": -0.01}, "that_level_with_each_form_at_−1_eV": {"searched as H⁻ on metal": {"r²SCAN": 0.82, "HSE06": 0.58, "DD-PBE0": 0.04, "HISS": 0.19, "HSE06, relaxed": 0.56}, "searched as a hydroxyl beside two trapped electrons": {"r²SCAN": 0.29, "HSE06": 0.01, "DD-PBE0": -0.52, "HISS": -0.38, "HSE06, relaxed": -0.01}}, "that_level_with_the_lower_forms_one_hop_away_eV": {"r²SCAN": 0.29, "HSE06": 0.01, "DD-PBE0": -0.52, "HISS": -0.38, "HSE06, relaxed": -0.01}, "stable_charge_at_the_conduction_edge,_before_any_hop": {"r²SCAN": "+1", "HSE06": "+1", "DD-PBE0": "−1", "HISS": "−1", "HSE06, relaxed": "−1"}, "those_methods_agree_on_it": false, "notes": ["At charge +1, the film doesn't go back once the defect is undone, but in r²SCAN stays 0.31 eV over where it began.", "In the first form at −1, it settled outside the places or the bonding that were searched, and the values are for where it went.", "In the second form at −1, the film doesn't go back once the defect is undone, but in r²SCAN stays 1.25 eV over where it began."], "note_on_the_runs": "A run of rough relaxations has up to four, with the time of all and the steps of the longest.", "run_times": ["rough r²SCAN relaxations of a search, in our DFT code, 56 runs (162 to 163 atoms): 83 to 1,591 s each on 4 vCPUs (AMD EPYC, Intel Xeon).", "relaxations with a learned potential, and not DFT, 2 runs (163 atoms): 4 to 5 s each on one shared H100.", "r²SCAN relaxation and single point, in our DFT code, 6 runs (162 to 163 atoms): 133 to 320 s each on 8 vCPUs (AMD EPYC, Intel Xeon).", "single points in HSE06, DD-PBE0, HISS, with the search for lower states, in our DFT code, 4 runs (162 to 163 atoms): 40 to 62 s each on one H100.", "HSE06 relaxation and single point, in our DFT code, 4 runs (162 to 163 atoms): 22 to 32 s each on one H100.", "r²SCAN force constants by finite differences, in our DFT code, 3 runs (163 atoms): 253 to 574 s each on 8 vCPUs (AMD EPYC, Intel Xeon).", "the molecule H₂ in each method, in our DFT code (2 atoms): 50 s on one H200.", "single points in r²SCAN, HSE06, DD-PBE0, HISS, with the search for lower states, in our DFT code (162 atoms): 104 s on one H100.", "single points in HSE06, with the search for lower states, in our DFT code (162 atoms): 36 s on one H100."]}